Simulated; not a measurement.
{"formula": "Hf2V4Fe3C3", "space_group": "C2/c", "property": "magnetic ground state among collinear orders", "method": {"name": "r²SCAN", "program": "dft", "known_error": "On metals of V to Ni other than oxides and halides in our tests, it told rightly whether a magnet has a net moment or is an antiferromagnet in 82 of 96, made strong magnets' net moments 14% too large on average, and gave moments to 13 of 22 that have no magnetic order. Its competing phases and elements may have used any of our builds. Put on one zero, their energies agreed within 0.13 meV per atom in nine of ten, but about one magnetic run in fifty ended in another state."}, "notes": ["The moments are spins alone, and a site's is that within a sphere whose radius is about 0.4 of its atom's shortest bond.", "A label such as V1 counts that element's sites, in the structure's order.", "The values with spin–orbit coupling rest on a further run, with no atom moved and the spins started along c. All the others leave it out.", "r²SCAN puts the magnetic metals Cr, Fe and Co too low in energy beside many of their compounds, so one that has been made can seem unstable, most of all where that element is among its competing phases.", "Plain r²SCAN's moments in the antiferromagnetic metals that we tested were about right where the measured ones are large, but 1 to 2 μB too high where those are about 2 μB or less. Plain r²SCAN also gives moments, small or large, to many metals that have no magnetic order."], "caution": "Some of these results are doubtful; see the notes after them.", "values": {"magnetic_order": "antiferromagnetic", "kind_of_order_is_decided_in_this_method": true, "net_moment_μB_per_formula_unit": 0.0, "site_moments_μB": {"Hf": [0.09, -0.09], "V1": [0.25, -0.25], "V2": [0.24, -0.24], "Fe1": [2.58, -2.58], "Fe2": [2.58, -2.58]}, "with_spin_orbit": {"sizes_of_spin_moments_μB": {"V": 0.24, "Fe": 2.56}}, "without_it_on_the_same_k_points": {"sizes_of_spin_moments_μB": {"V": 0.24, "Fe": 2.57}}, "list_of_orders": [{"order": "the ground state's order (spins opposed in none of the Fe2–Fe2 pairs at 2.56 Å, none of the Fe1–Fe2 pairs at 2.56 Å and all at 6.46 Å)", "energy_meV_per_magnetic_atom": -4.6}, {"order": "parallel spins", "energy_meV_per_magnetic_atom": 0}, {"order": "spins opposed in half of the Fe2–Fe2 pairs at 2.56 Å, 1/4 of the Fe1–Fe2 pairs at 2.56 Å and all at 6.46 Å", "energy_meV_per_magnetic_atom": 116}, {"order": "spins opposed in all of the Fe2–Fe2 pairs at 2.56 Å, half of the Fe1–Fe2 pairs at 2.56 Å and all at 6.46 Å", "energy_meV_per_magnetic_atom": 226}]}, "structure": {"cell": {"a": 8.877, "b": 5.121, "c": 13.171, "beta": 103.18}, "sites": [["Hf", "8f", 0.042, 0.0821, 0.8807], ["V", "8f", 0.1102, 0.4101, 0.0821], ["V", "8f", 0.226, 0.4188, 0.4179], ["Fe", "4e", 0, 0.4227, 0.25], ["Fe", "8f", 0.2465, 0.1621, 0.2501], ["C", "4c", 0.25, 0.25, 0], ["C", "8f", 0.0847, 0.2539, 0.5]], "relaxed_in": "r²SCAN", "starting_structure": "a calculated one from the Open Quantum Materials Database"}, "ground_state": {"method": "r²SCAN", "program": "dft", "energy_above_hull_meV_per_atom": 57}, "notes_on_the_results": {"notes": ["By their coarse meshes of k-points, the list's energies can be several meV off.", "Spins are parallel out to 5.12 Å, and opposed in all of the Fe1–Fe2 pairs at 6.47 Å and in all of the Fe2–Fe2 pairs at 6.63 Å. The spins form alternating (001) layers, 6.4 Å apart.", "This is the lowest state found from 22 collinear starts. The list's distances and energies, per Fe, are from rougher runs with fewer k-points, on the structure relaxed from parallel spins. With the two compared states relaxed and with the full k-points, this state lies 5.0 meV per Fe below parallel spins. The list leaves out further states, from +118 up."]}}